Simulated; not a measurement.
{"formula": "Ca4Hg3Cd", "space_group": "R-3m", "property": "optical response and colour of a metal", "method": {"name": "r²SCAN", "program": "dft", "known_error": "In our tests on 21 metals, its reflectance near 633 nm missed the measured one by 4 percentage points in the median, but by 19 to 28 in copper, TiN and AuAl₂, and in an earlier test by 38 in VN."}, "notes": ["The spectrum is that of independent particles, without local fields or spin–orbit coupling. The free electrons' damping isn't calculated, but taken as 0.1 eV. The transitions between bands are smeared by 0.1 eV, and their lifetimes, which would smooth peaks and dips, are left out.", "A reflectance is a flat surface's at normal incidence, and the colour is that of its mirror reflection in daylight. They and ε are means over polarisations. The film is free-standing and has that mean ε, and the sunlight is AM1.5G. The sphere is far smaller than the wavelength, and a value for a range is a mean over photon energy. The dip is the lowest clear local minimum from 390 to 750 nm, and its place is only rough.", "The lowest plasmon is taken as the first energy at which ε₁ rises through zero with an ε₂ under 2, or under 5 if that zero is sharp. The strongest peak of energy loss can lie far higher."], "structure": {"cell": {"a": 5.327, "c": 26.14}, "sites": [["Ca", "6c", 0, 0, 0.1231], ["Ca", "6c", 0, 0, 0.3733], ["Hg", "3a", 0, 0, 0], ["Hg", "6c", 0, 0, 0.247], ["Cd", "3b", 0, 0, 0.5]], "relaxed_in": "r²SCAN", "starting_structure": "a guess, made by putting other elements into another crystal's structure, and relaxing or resizing it with learned potentials"}, "values": {"unscreened_plasma_energy_of_free_electrons_eV": 6.11, "least_unscreened_plasma_energy_over_polarisations_eV": 6.03, "polarisation_of_plasmon_and_onset": "none, as they are those of the mean ε", "lowest_plasmon_eV": 6.78, "interband_onset_eV": null, "reflectance_percent": {"450 nm": 54, "550 nm": 58, "633 nm": 69, "650 nm": 69}, "permittivity_at_633_nm": {"ε1": -8.7, "ε2": 7.2}, "dip_in_reflectance": {"wavelength_nm": 510, "reflectance_percent": 50}, "interband_ε2": {"0.5 eV": 39, "0.75 eV": 12, "1 eV": 7.6, "1.25 eV": 5.9, "1.5 eV": 5.6, "2 eV": 6.4, "3 eV": 5.2, "5 eV": 4.4}, "plasmonic_quality_−ε1/ε2_at_633_nm": 1.2, "colour_CIELAB": {"L*": 82, "a*": 8, "b*": 6, "C*": 10}, "sunlight_absorbed_by_an_opaque_piece_percent": 27, "daylight_through_a_10_nm_film_percent": 50, "width_of_hyperbolic_range_eV": 0.0, "absorption_of_a_small_sphere_in_water_um2_per_um3": {"400 to 700 nm": 39, "700 to 1350 nm": 5.0}, "mean_interband_ε2_from_800_to_2500_nm": 11}, "ground_state": {"method": "r²SCAN", "program": "dft", "energy_above_hull_meV_per_atom": 1, "magnetic_order": "none"}, "notes_on_the_results": {"notes": ["The free electrons' plasma energy is 6.11 eV (6.1 across c and 6.0 along c). The mean ε₁ first rises through zero at 4.28 eV, but with an ε₂ of 3.8 that is too damped to count as a plasmon. With such a loss a zero counts only if its width is under a fifth of its energy, and this one's width is 3.44 eV. The lowest zero that is sharp, or has little loss, is the plasmon at 6.78 eV. By axis, the lowest plasmons are: 6.78 eV (a zero at 4.26 eV is too damped) across c and 6.79 eV (a zero at 4.30 eV is too damped) along c.", "Up to 8 eV, the mean ε₂ of the transitions between bands has local peaks of 7.6 at 1.8 eV, 7.1 at 2.6 eV, 5.3 at 4.8 eV and 3.2 at 7.2 eV. It is already over 1 at 0.3 eV, the lowest energy that is looked at, so no onset is given. A clear window, in which it stays under 1 just above the plasmon, is looked for only where the plasmon lies under 5 eV.", "Between 0.5 and 5 eV, a small sphere of it in water absorbs with its most prominent peak at 3.44 eV, where its cross-section for each volume is 89 μm² per μm³ and ε is −2.5 + 3.6i. The sphere's plasmon needs ε₁ near −3.5 and a small ε₂."]}, "run_times": {"this_property": ["r²SCAN single point with independent-particle optics (8 atoms, 256 k-points, 141 bands, k·p interpolation between the k-points): 1.7 min on 4 vCPUs (Intel Xeon)."]}}